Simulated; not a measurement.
{"fragment": "RuCp2", "formula": "RuC10H10", "covered_by": "(Cp)*, 3 in the cell, or 1.8 a nm²", "abbreviations": {"Cp": "cyclopentadienyl, C5H5"}, "face": "Ru(10-15)", "about": "Part of a network of reactions for the thermal atomic layer deposition of Ru on itself. The slab was cut from the crystal at rev-vdW-DF2's lattice (a = 2.711, c = 4.276 Å), and is 7.2 Å thick, with its lowest 50% of atoms held. It has narrow (0001) terraces, between steps of both close-packed sorts. In rev-vdW-DF2's tests of this slab with Cl, CO and an adatom, a finer k-mesh than the energies' moved an energy of adsorption by up to 0.01 eV (0.6%), a wider cell (where the site was the same) by 0.01 eV (0.6%), and more held layers by 0.13 eV (7.0%), where the percentages are of those energies' mean size.", "method": "Plane-wave PAW DFT in our DFT code. rev-vdW-DF2 made the structures and vibrations, from starts that learned potentials proposed, and r²SCAN+rVV10, optB88-vdW and RPBE are single points on those structures. optB88-vdW is close kin to rev-vdW-DF2, so their agreement shows little. RPBE has no dispersion, so it binds large fragments too weakly, to the slab and to each other. A star marks what is adsorbed. Energies are electronic, with no zero-point energy unless they say so. PET-MAD ran with D3 dispersion. The slab is Ru100, with its lowest 50 atoms held, in a cell of 1.69 nm² by 25 Å, with a dipole correction. Its k-mesh is 2×2 shifted for structures and 2×2 shifted for energies, which are extrapolated from a Gaussian smearing of 0.2 eV. Each energy had a search for lower electronic states. rev-vdW-DF2's also tested for a magnet, and the other methods have spin only where it found one. In a bond or a structure the slab's atoms are marked (s) and the layer's (l), and z is from the slab's highest atom under the layer alone. Atoms count as bonded within 1.22 times the sum of their covalent radii plus 0.1 Å, and hollows of different stacking aren't told apart. Wavenumbers are with the slab held still, so by the reduced mass the stretch of a bond to one of its atoms is too low, by up to about half where that atom is much the lighter. The layer is held still too, so the stretch of a heavy atom's bond to one of its light atoms can be several times too low. The layer's copies are spectators, and whatever the equation names is added to them. Every structure has that same count, which stay whole on the slab but are arranged anew, and its energy is taken against the layer alone, as its own search arranged it, which needn't be the lowest way. What is added can squeeze the spectators into the rest of a small cell, which can cost more than on a wide face at this coverage. Only a metal atom that is added, bare or in a complex, may bond to spectators, and not if one of its ligands is their like. Any other bond to one counts as another species, and so as another step. Whether such a layer would form, or last at a process's temperature, isn't tested here.", "the_layer_alone_in_rev-vdW-DF2": {"copies_by_their_bonds": {"C to 1 Ru (×4); C to 2 Ru": 2, "C to 1 Ru (×5)": 1}}, "known_errors": ["Against 9 binding energies of H, O and small molecules on Ru, Rh and Ir, derived from measurements, the mean absolute error was 0.33 eV (29% of the mean size) in rev-vdW-DF2, 0.49 (43%) in r²SCAN+rVV10, 0.33 (29%) in optB88-vdW and 0.29 (25%) in RPBE. In rev-vdW-DF2, all of them were too strong. RPBE's error is mostly that of NH₃ and two alkanes, which it binds too weakly or not at all. In rev-vdW-DF2, 7 differences between them of over 0.2 eV (0.61 on average) were 25% off, and 100% had the right sign. So rev-vdW-DF2 missed our pass mark (0.2 eV and 25%, with differences under 50% off and 85% right in sign). Trends between faces are barely tested. No measured case had a halogen, a precursor or a large ligand, or was on Mo or a compound.", "In all 26 whole reactions that were checked against tabulated enthalpies (of metal halides, carbonyls and RuO₄), all four methods put the way from the gaseous precursor to the film too far uphill, by a mean 1.6 to 1.9 eV a molecule (47% to 57% of the mean size). Their spread doesn't show this error, and how it's shared among the steps is unknown.", "That check is of clean faces. Among spectators only two values were checked, water's binding among O on Ru and CO's barrier to burning among O on Rh (with 0.44 of a layer, against the measured 0.5), and the mean absolute error was 0.18 eV (20% of the mean size) in rev-vdW-DF2, 0.33 (37%) in r²SCAN+rVV10, 0.18 (21%) in optB88-vdW and 0.27 (30%) in RPBE. These are too few for a pass.", "A lower arrangement may exist. A fragment that is no step's reactant has seldom had such a start.", "Of 161 random states and tops on covered faces, a search twice as long from another seed found one lower by over 0.1 eV for 29 (18%), by 1.12 eV at most, and only a higher one for 25. It found one for 1 of the 2 that had none.", "In 14 random cases with no spin in the narrower cells, VASP's r²SCAN+rVV10 gave the saddles' heights over their two ends within 0.008 eV of this program's on average (1.0% of their mean size), and 0.04 eV at worst."], "search": "The learned potential PET-MAD relaxed 56 starts, and then 48 changes to the lowest. The starts brought the free molecule down onto the layer or into a hole in it, or took its poses from the clean face, so a lower form may lie behind a barrier. Some were set aside, as it broke up (1 start). Another learned potential relaxed the lowest again. DFT relaxed 5 of the proposed structures. The given state is from one that was taken from the path of a step.", "reaction": "RuCp2(g) → RuCp2*", "its_energy_eV": {"covered": {"rev-vdW-DF2": -2.59, "r²SCAN+rVV10": -2.94, "optB88-vdW": -2.47, "RPBE": 0.65, "range": "3.59 eV, 166% of their mean size (0.47 eV without RPBE)", "signs": "differ, but only by RPBE's"}, "clean": {"rev-vdW-DF2": -3.41, "r²SCAN+rVV10": -3.79, "optB88-vdW": -3.29, "RPBE": -0.59}}, "rise_from_the_clean_face_eV": {"rev-vdW-DF2": 0.81, "r²SCAN+rVV10": 0.85, "optB88-vdW": 0.82, "RPBE": 1.25, "range": "0.44 eV, 47% of their mean size (0.04 eV without RPBE)", "signs": "agree"}, "entrance": "PET-MAD pressed the molecule through the layer onto the slab and lifted it off in several ways, and DFT relaxed only the highest point of the lowest one or two, with the height of its centre held and springs that keep its bonds from stretching far, which can raise it. A point whose layer then moved by over 0.8 Å is passed over, so the easiest way in may be lower. It lay 4.7 Å from the slab, and at -0.33 eV against the free molecule in rev-vdW-DF2. So no clear barrier over the gas was seen, but the potential may hide one further in. The layer moved by up to 0.3 Å in that relaxation, so a point further in may lie higher.", "in_rev-vdW-DF2": {"bonded": "Ru to 5 Ru; C to 1 Ru (×5); C to 2 Ru", "bonded_on_the_clean_face": "Ru to 5 Ru; C to 1 Ru (×6)", "bonds_to_the_slab_Å": {"Ru1–Ru(s)": [2.56, 2.61, 2.65, 2.76, 2.83], "C4–Ru(s)": [2.21], "C6–Ru(s)": [2.15], "C8–Ru(s)": [2.25], "C10–Ru(s)": [2.25], "C16–Ru(s)": [2.22], "C18–Ru(s)": [2.15, 2.49]}, "own_bonds_Å": {"Ru1–C2": 2.3, "C2–C4": 1.5, "C4–C6": 1.45, "C6–C8": 1.46, "C2–C10": 1.49, "C8–C10": 1.43, "Ru1–C12": 2.21, "C12–C14": 1.41, "C14–C16": 1.44, "C16–C18": 1.46, "Ru1–C20": 2.24, "C12–C20": 1.43, "C18–C20": 1.48}, "bader_charge_e": -0.71, "bader_charges_e": {"Ru1": 0.26, "C2": -0.14, "C4": -0.13, "C6": -0.13, "C8": -0.12, "C10": -0.13, "C12": -0.11, "C14": -0.08, "C16": -0.13, "C18": -0.17, "C20": -0.11}, "work_function_eV": {"the_layer_alone": 3.99, "with_it": 3.73}, "wavenumbers_cm-1": "79 94 121 135 155 159 180 200 205 223 272 317 319 352 360 512 525 561 568 671 688 717 734 744 754 758 768 808 811 834 845 868 884 910 929 965 988 1004 1035 1047 1056 1063 1071 1190 1202 1228 1252 1295 1315 1322 1350 1364 1395 2777 2930 3059 3064 3085 3087 3096 3108 3122 3137", "to_the_nearest_spectators_Å": ["H17–H(l) 1.79", "H7–H(l) 1.91", "H15–H(l) 2.03"], "structure_Å": "Ru1 0.00 0.00 0.85; C2 -1.98 0.25 1.99; H3 -1.48 0.62 2.90; C4 -3.25 1.03 1.79; H5 -3.28 2.07 2.11; C6 -4.38 0.14 1.92; H7 -5.36 0.40 2.32; C8 -3.87 -1.23 1.96; H9 -4.47 -2.08 2.28; C10 -2.45 -1.18 2.02; H11 -1.85 -1.99 2.42; C12 0.49 -0.81 2.84; H13 -0.37 -0.88 3.49; C14 1.51 0.17 2.94; H15 1.46 1.05 3.59; C16 2.71 -0.29 2.29; H17 3.69 0.04 2.62; C18 2.37 -1.56 1.64; H19 2.96 -2.50 1.76; C20 0.92 -1.76 1.87; H21 0.45 -2.73 1.70; Ru(s) 0.81 0.44 -1.64; Ru(s) -0.51 -1.87 -0.90; Ru(s) -1.81 0.57 -0.87; Ru(s) 2.65 -0.11 0.08; Ru(s) 1.46 2.29 0.05; Ru(s) -4.28 0.73 -0.14; Ru(s) -3.05 -1.66 -0.09; Ru(s) 4.09 -2.41 0.05; H(l) 4.88 -1.29 2.44; H(l) -5.83 2.24 2.44; H(l) 0.59 2.63 2.64"}, "notes": ["RuCp2* is bound differently on the clean face (Ru to 5 Ru; C to 1 Ru (×6)), so the two faces' values are of unlike states."], "doubts": ["Some of these results are doubtful; see the notes after them."], "notes_on_the_results": {"doubts": ["RuCp2* has a ring that lies on the surface, and holds its Ru by only one carbon, so it's well on the way to splitting.", "In rev-vdW-DF2 1 of 2 starts of RuCp2* on the clean face didn't stay as they were. The lowest of those became Ru(Cp)* + (Cp)*, 1.53 eV below the given state, which may be short-lived."]}, "run_times": ["a search for a fragment's layers with the learned potential PET-MAD (200 atoms): 5,025 s on 16 vCPUs (AMD EPYC).", "anneals by molecular dynamics, and relaxations with a learned potential, and not DFT (130 atoms): 131 s on one shared H100.", "relaxations with a learned potential, and not DFT, 2 runs (130 to 151 atoms): 1 to 4 s each on one shared H100.", "rev-vdW-DF2 relaxation of a slab in our DFT code, 9 runs (130 to 151 atoms): 812 to 1,508 s each on 16 vCPUs (AMD EPYC, Intel Xeon).", "rev-vdW-DF2 single point on a slab in our DFT code, with a search for lower electronic states, 6 runs (130 to 151 atoms): 121 to 2,523 s each on 16 vCPUs (AMD EPYC, Intel Xeon).", "a search for a fragment's poses with the learned potential PET-MAD (121 atoms): 1,152 s on 16 vCPUs (AMD EPYC).", "a search for a fragment's poses among spectators with the learned potential PET-MAD (151 atoms): 2,185 s on 16 vCPUs (Intel Xeon).", "r²SCAN+rVV10 single point on a slab in our DFT code, with a search for lower electronic states, 4 runs (130 to 151 atoms): 342 to 1,244 s each on 16 vCPUs (AMD EPYC, Intel Xeon).", "optB88-vdW single point on a slab in our DFT code, with a search for lower electronic states, 4 runs (130 to 151 atoms): 87 to 533 s each on 16 vCPUs (AMD EPYC, Intel Xeon).", "RPBE single point on a slab in our DFT code, with a search for lower electronic states, 4 runs (130 to 151 atoms): 96 to 152 s each on 16 vCPUs (AMD EPYC, Intel Xeon).", "rev-vdW-DF2 force constants of an adsorbate by finite differences in our DFT code, 4 runs (151 atoms): 1,124 to 2,441 s each on 16 vCPUs (AMD EPYC, Intel Xeon).", "rev-vdW-DF2 relaxation with a molecule's height held in our DFT code, with the learned potential PET-MAD choosing the steps, 2 runs (151 atoms): 958 to 1,434 s each on 16 vCPUs (AMD EPYC, Intel Xeon)."]}